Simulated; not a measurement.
{"formula": "Ca2BiIrO6", "space_group": "R-3", "property": "a calculation that gave no result", "of": {"calculation": "magnetocrystalline anisotropy", "settings": {"functional": "r2SCAN", "self-consistent": false}}, "method": {"name": "magnetocrystalline anisotropy, for the crystal as relaxed in r²SCAN", "program": "dft"}, "notes": ["The remaining notes are on the crystal's structure and ground state.", "The magnetic orders were compared without spin–orbit coupling, which is strong on Ir, and can change which is lowest.", "r²SCAN can choose the wrong magnetic order, or give one to a crystal that really has none."], "caution": "The crystal's structure or ground state is in some doubt; see the notes after the results.", "structure": {"cell": {"a": 5.881, "c": 13.542}, "sites": [["Ca", "6c", 0, 0, 0.2749], ["Bi", "3a", 0, 0, 0], ["Ir", "3b", 0, 0, 0.5], ["O", "18f", 0.0329, 0.2898, 0.584]], "relaxed_in": "r²SCAN", "starting_structure": "a calculated one, made by putting other elements into a structure from the Materials Project or the Crystallography Open Database and relaxing it with the learned potential PET-OMat"}, "ground_state": {"method": "r²SCAN", "program": "dft", "energy_above_hull_meV_per_atom": 100, "magnetic_order": "antiferromagnetic"}, "notes_on_the_results": {"notes": ["The anisotropy is not settled, since r²SCAN loses the gap that the crystal has in its ground state; and since the spins' response to spin–orbit coupling could not be solved in second variation. The finest k-mesh has 196 points, with a smearing of 0.1 eV.", "The remaining notes are on the crystal's structure and ground state.", "The Ir ions lie on a symmetry axis and, by a rough count from the net moment, may have their d level partly filled. Uniform strains that split it led to no clearly lower state, but no run started from a Jahn–Teller distortion that alternates from ion to ion. So r²SCAN could have missed a gap that needs such a distortion, or an order of the orbitals or charges.", "Without a U, the gap in r²SCAN of a compound with moments on an open d shell can be several times too narrow.", "Spin–orbit coupling takes the ground state's largest spin moment from 0.77 to 0.53 μB."]}, "run_times": {"this_calculation": ["r²SCAN single point with force-theorem magnetic anisotropy, stopped by an error (20 atoms, 196 k-points, spin-polarised): 1.8 min on 16 vCPUs (Intel Xeon).", "r²SCAN single point (20 atoms, 196 k-points, spin-polarised): 61 s on 16 vCPUs (Intel Xeon).", "pymatgen, Ewald sums of magnetic dipoles: 1 s on 4 vCPUs (Intel Xeon).", "Together these used 45 vCPU-minutes."]}}